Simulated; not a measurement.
{"formula": "K2Zn2O3", "space_group": "P2_1/c", "property": "spin–orbit splittings at the band edges", "method": {"name": "r²SCAN with spin–orbit coupling", "program": "dft", "known_error": "In our tests on 11 semiconductors with no atom heavier than tellurium, r²SCAN's split-off energies were typically 5% under the measured ones (in Carrier and Wei, arXiv:cond-mat/0403409), while its gaps are usually too narrow, and its spin splittings have had only one test against measurement (Sakano et al., arXiv:1205.3005)."}, "notes": ["The bands, and so the gap, were made self-consistent with spin–orbit coupling, with no atom moved.", "The crystal has an inversion, which with time reversal keeps every level twofold, so no band's spins are split.", "The remaining notes are on the crystal's structure and ground state.", "The gap of an oxide of Zn, Cd, In or tetravalent Sn in r²SCAN is often half the real one."], "caution": "The crystal's structure or ground state is in some doubt; see the notes after the results.", "structure": {"cell": {"a": 5.832, "b": 6.155, "c": 6.328, "beta": 114.26}, "sites": [["K", "4e", 0.1844, 0.1304, 0.4265], ["Zn", "4e", 0.3334, 0.6123, 0.5738], ["O", "2a", 0, 0, 0], ["O", "4e", 0.4104, 0.6396, 0.2929]], "relaxed_in": "r²SCAN", "starting_structure": "a calculated one from the Materials Project"}, "values": {"r²SCAN_gap_without_the_coupling_eV": 2.03, "r²SCAN_gap_with_the_coupling_eV": 2.03, "valence_top_at": "Γ", "conduction_bottom_at": "Γ", "valence_spin_splitting_meV": 0, "valence_spin_splitting_coefficient_α_eV_Å": 0, "conduction_spin_splitting_meV": 0, "conduction_spin_splitting_coefficient_α_eV_Å": 0}, "ground_state": {"method": "r²SCAN", "program": "dft", "energy_above_hull_meV_per_atom": 1, "magnetic_order": "none"}, "notes_on_the_results": {"notes": ["Without the coupling, the valence edge at Γ has three levels within 221 meV. With it, the second pair of levels there lies 124 meV lower than the first, and the third 222 meV lower. The closest fit to one threefold level has a split-off energy of 16 meV. That doesn't count as a value, since unrelated levels can fit so small an energy by chance.", "Without the coupling, the conduction edge isn't a threefold level that lies clear of the other bands, so it gets no split-off energy.", "The remaining notes are on the crystal's structure and ground state.", "Learned potentials relaxed some other structures of this formula and put them higher, and DFT didn't calculate them, so one may still be lower."]}, "run_times": {"this_property": ["r²SCAN+SOC single point with band energies (14 atoms, 48 k-points, with a search for the band edges over many further k-points): 19 s on 16 vCPUs (Intel Xeon)."]}}